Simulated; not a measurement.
{"material": "amorphous Be₀.₉Ti₀.₁O₀.₉₄N₀.₁ on GaN", "family": "amorphous insulators on GaN and silicon carbide", "design": {"channel": "GaN", "host": "Be", "guest": "Ti", "share": 0.1, "nitrogen": 0.1}, "what": "one periodic stack of amorphous Be₀.₉Ti₀.₁O₀.₉₄N₀.₁ and GaN(0001), with two interfaces", "formula": "Be63Ga120Ti7H18N128O74", "method": "Quenched from the melt with the learned potential PET-MAD, and partly relaxed in r²SCAN with the channel's inner planes held. The barriers use this stack's line-up, HSE06 edges for the channel, and dielectric-dependent PBE0 edges for the vibrating glass. The channel is two mirrored halves, whose backs are capped with hydrogen and face each other across a gap.", "check_against_measurements": {"summary": "Barriers for holes were compared with 18 photoemission values from three groups, mostly of simple oxides on GaN. A change of insulator within one group's values was 0.63 eV off, against 1.03 eV for predicting no change, but among the metal oxides alone it was hardly better than predicting no change. Barriers for electrons failed the same check (1.6 eV off, no better than no change), and oxynitrides, the interface's own dipole and the other properties are unchecked.", "properties": {"barrier for holes": {"bar": "missed, with an error in a change of 0.63 eV, where 0.5 was allowed and predicting no change gives 1.03", "least_change_taken_as_resolved": "0.65 eV"}}, "failed": {"barrier for electrons": "an error in a change of 1.63 eV, against a bar of 0.50 and 1.60 for predicting no change"}}, "known_limit": "Against 12 measured cases on GaN and SiC, ten of this method's conduction edges were within about 0.8 eV, as often high as low. MgO's was about 3 eV too low, and that of an oxide of Al and Ti 1.5 eV too high. So a change in the barrier for electrons between insulators was no better than predicting none.", "caveats": ["By our own rule, a cell is partly crystallised if its cations' strongest Bragg peak is over half a perfect crystal's. Glassy ones have 0.15 to 0.4 of it, and some lie between.", "The hybrid's gaps of these glasses can miss those of real films by about 2 eV either way. Silica's is 9.9 eV against a measured 8.9 (Afanas'ev and Stesmans, 2000), and MgO's barriers on GaN are 2.3 eV for holes and 0.1 for electrons, against a measured 1.2 and 2.8 (Supardan and colleagues, 2019)."], "quench_ps": 14.4, "partly_crystallised": false, "strongest_bragg_peak_of_the_cations": 0.116, "barriers_ev": {"electrons": 1.679, "holes": 1.282}, "r2scan_gap_at_one_k_point_ev": 2.01, "largest_force_left_ev_angstrom": 0.063, "structure_from_learned_potential": {"lattice_angstrom": [[9.567, 5.524, 0.0], [-9.567, 5.524, 0.0], [0.0, 0.0, 44.582]], "sites_fractional": [["Ga", 0.9929, 0.4939, 0.6275], ["Ga", 0.1656, 0.8287, 0.6266], ["Ga", 0.993, 0.9993, 0.6314], ["Ga", 0.1612, 0.3242, 0.6271], ["Ga", 0.3276, 0.6568, 0.6314], ["Ga", 0.3343, 0.1683, 0.6301], ["Ga", 0.5039, 0.498, 0.6274], ["Ga", 0.6605, 0.8253, 0.6294], ["Ga", 0.4939, 0.9931, 0.6284], ["Ga", 0.6619, 0.3319, 0.629], ["Ga", 0.8341, 0.6644, 0.6259], ["Ga", 0.8186, 0.155, 0.6297], ["N", 0.1638, 0.659, 0.6147], ["N", 0.3297, 0.9985, 0.615], ["N", 0.1637, 0.1587, 0.6149], ["N", 0.3322, 0.4945, 0.6151], ["N", 0.4928, 0.8239, 0.6158], ["N", 0.4974, 0.3292, 0.6135], ["N", 0.6677, 0.6669, 0.6135], ["N", 0.8255, 0.994, 0.6143], ["N", 0.6588, 0.1631, 0.6147], ["N", 0.8285, 0.4951, 0.6131], ["N", 0.0008, 0.8357, 0.6151], ["N", 0.9902, 0.324, 0.6158], ["Ga", 0.167, 0.6654, 0.5708], ["Ga", 0.3334, 0.0009, 0.571], ["Ga", 0.1665, 0.1648, 0.5713], ["Ga", 0.3337, 0.4999, 0.5712], ["Ga", 0.4992, 0.8316, 0.5715], ["Ga", 0.4997, 0.3325, 0.5706], ["Ga", 0.6666, 0.6672, 0.5703], ["Ga", 0.8326, 0.9992, 0.5712], ["Ga", 0.6661, 0.1666, 0.5711], ["Ga", 0.8322, 0.4989, 0.5701], ["Ga", 0.0004, 0.8349, 0.571], ["Ga", 0.9981, 0.3315, 0.5712], ["N", 0.0, 0.5, 0.5567], ["N", 0.1667, 0.8333, 0.5567], ["N", 0.0, 0.0, 0.5567], ["N", 0.1667, 0.3333, 0.5567], ["N", 0.3333, 0.6667, 0.5567], ["N", 0.3333, 0.1667, 0.5567], ["N", 0.5, 0.5, 0.5567], ["N", 0.6667, 0.8333, 0.5567], ["N", 0.5, 0.0, 0.5567], ["N", 0.6667, 0.3333, 0.5567], ["N", 0.8333, 0.6667, 0.5567], ["N", 0.8333, 0.1667, 0.5567], ["Ga", 0.0, 0.5, 0.5128], ["Ga", 0.1667, 0.8333, 0.5128], ["Ga", 0.0, 0.0, 0.5128], ["Ga", 0.1667, 0.3333, 0.5128], ["Ga", 0.3333, 0.6667, 0.5128], ["Ga", 0.3333, 0.1667, 0.5128], ["Ga", 0.5, 0.5, 0.5128], ["Ga", 0.6667, 0.8333, 0.5128], ["Ga", 0.5, 0.0, 0.5128], ["Ga", 0.6667, 0.3333, 0.5128], ["Ga", 0.8333, 0.6667, 0.5128], ["Ga", 0.8333, 0.1667, 0.5128], ["N", 0.1667, 0.6667, 0.4985], ["N", 0.3333, 1.0, 0.4985], ["N", 0.1667, 0.1667, 0.4985], ["N", 0.3333, 0.5, 0.4985], ["N", 0.5, 0.8333, 0.4985], ["N", 0.5, 0.3333, 0.4985], ["N", 0.6667, 0.6667, 0.4985], ["N", 0.8333, 1.0, 0.4985], ["N", 0.6667, 0.1667, 0.4985], ["N", 0.8333, 0.5, 0.4985], ["N", 0.0, 0.8333, 0.4985], ["N", 1.0, 0.3333, 0.4985], ["Ga", 0.1667, 0.6667, 0.4546], ["Ga", 0.3333, 1.0, 0.4546], ["Ga", 0.1667, 0.1667, 0.4546], ["Ga", 0.3333, 0.5, 0.4546], ["Ga", 0.5, 0.8333, 0.4546], ["Ga", 0.5, 0.3333, 0.4546], ["Ga", 0.6667, 0.6667, 0.4546], ["Ga", 0.8333, 1.0, 0.4546], ["Ga", 0.6667, 0.1667, 0.4546], ["Ga", 0.8333, 0.5, 0.4546], ["Ga", 0.0, 0.8333, 0.4546], ["Ga", 1.0, 0.3333, 0.4546], ["N", 0.0, 0.5, 0.4402], ["N", 0.1667, 0.8333, 0.4402], ["N", 0.0, 0.0, 0.4402], ["N", 0.1667, 0.3333, 0.4402], ["N", 0.3333, 0.6667, 0.4402], ["N", 0.3333, 0.1667, 0.4402], ["N", 0.5, 0.5, 0.4402], ["N", 0.6667, 0.8333, 0.4402], ["N", 0.5, 0.0, 0.4402], ["N", 0.6667, 0.3333, 0.4402], ["N", 0.8333, 0.6667, 0.4402], ["N", 0.8333, 0.1667, 0.4402], ["Ga", 0.0, 0.5, 0.3963], ["Ga", 0.1667, 0.8333, 0.3963], ["Ga", 0.0, 0.0, 0.3963], ["Ga", 0.1667, 0.3333, 0.3963], ["Ga", 0.3333, 0.6667, 0.3963], ["Ga", 0.3333, 0.1667, 0.3963], ["Ga", 0.5, 0.5, 0.3963], ["Ga", 0.6667, 0.8333, 0.3963], ["Ga", 0.5, 0.0, 0.3963], ["Ga", 0.6667, 0.3333, 0.3963], ["Ga", 0.8333, 0.6667, 0.3963], ["Ga", 0.8333, 0.1667, 0.3963], ["N", 0.1667, 0.6667, 0.382], ["N", 0.3333, 1.0, 0.382], ["N", 0.1667, 0.1667, 0.382], ["N", 0.3333, 0.5, 0.382], ["N", 0.5, 0.8333, 0.382], ["N", 0.5, 0.3333, 0.382], ["N", 0.6667, 0.6667, 0.382], ["N", 0.8333, 1.0, 0.382], ["N", 0.6667, 0.1667, 0.382], ["N", 0.8333, 0.5, 0.382], ["N", 0.0, 0.8333, 0.382], ["N", 1.0, 0.3333, 0.382], ["H", 0.3333, 1.0, 0.3591], ["H", 0.1667, 0.1667, 0.3591], ["H", 0.3333, 0.5, 0.3591], ["H", 0.5, 0.8333, 0.3591], ["H", 0.6667, 0.6667, 0.3591], ["H", 0.6667, 0.1667, 0.3591], ["H", 0.8333, 0.5, 0.3591], ["H", 0.0, 0.8333, 0.3591], ["H", 1.0, 0.3333, 0.3591], ["Ga", 0.0043, 0.5022, 0.0012], ["Ga", 0.1703, 0.8351, 0.9988], ["Ga", 0.0017, 0.9999, 0.0019], ["Ga", 0.1696, 0.3318, 0.0015], ["Ga", 0.3318, 0.6631, 0.0005], ["Ga", 0.3354, 0.1644, 0.0029], ["Ga", 0.5001, 0.4973, 0.0003], ["Ga", 0.6648, 0.8331, 0.0023], ["Ga", 0.5006, 0.0004, 0.9969], ["Ga", 0.6631, 0.3312, 0.9978], ["Ga", 0.8383, 0.6699, 0.9991], ["Ga", 0.8376, 0.1688, 0.9965], ["N", 0.1684, 0.6691, 0.0149], ["N", 0.3352, 0.9985, 0.0151], ["N", 0.1688, 0.1667, 0.016], ["N", 0.3356, 0.4988, 0.0155], ["N", 0.4965, 0.8328, 0.0142], ["N", 0.5022, 0.333, 0.0151], ["N", 0.6687, 0.665, 0.0135], ["N", 0.8342, 0.0026, 0.0138], ["N", 0.6713, 0.1679, 0.012], ["N", 0.832, 0.4977, 0.0131], ["N", 0.0033, 0.8336, 0.0145], ["N", 0.0014, 0.3329, 0.0137], ["Ga", 0.1672, 0.6677, 0.0583], ["Ga", 0.3337, 0.999, 0.0582], ["Ga", 0.1673, 0.1669, 0.0591], ["Ga", 0.3338, 0.5001, 0.0586], ["Ga", 0.4986, 0.8338, 0.0579], ["Ga", 0.5009, 0.3335, 0.0585], ["Ga", 0.6671, 0.6659, 0.058], ["Ga", 0.8338, 0.0015, 0.058], ["Ga", 0.6673, 0.1667, 0.0567], ["Ga", 0.8325, 0.4992, 0.0574], ["Ga", 0.0011, 0.8331, 0.0582], ["Ga", 0.9996, 0.3327, 0.0579], ["N", 0.0, 0.5, 0.0726], ["N", 0.1667, 0.8333, 0.0726], ["N", 0.0, 0.0, 0.0726], ["N", 0.1667, 0.3333, 0.0726], ["N", 0.3333, 0.6667, 0.0726], ["N", 0.3333, 0.1667, 0.0726], ["N", 0.5, 0.5, 0.0726], ["N", 0.6667, 0.8333, 0.0726], ["N", 0.5, 0.0, 0.0726], ["N", 0.6667, 0.3333, 0.0726], ["N", 0.8333, 0.6667, 0.0726], ["N", 0.8333, 0.1667, 0.0726], ["Ga", 0.0, 0.5, 0.1165], ["Ga", 0.1667, 0.8333, 0.1165], ["Ga", 0.0, 0.0, 0.1165], ["Ga", 0.1667, 0.3333, 0.1165], ["Ga", 0.3333, 0.6667, 0.1165], ["Ga", 0.3333, 0.1667, 0.1165], ["Ga", 0.5, 0.5, 0.1165], ["Ga", 0.6667, 0.8333, 0.1165], ["Ga", 0.5, 0.0, 0.1165], ["Ga", 0.6667, 0.3333, 0.1165], ["Ga", 0.8333, 0.6667, 0.1165], ["Ga", 0.8333, 0.1667, 0.1165], ["N", 0.1667, 0.6667, 0.1309], ["N", 0.3333, 1.0, 0.1309], ["N", 0.1667, 0.1667, 0.1309], ["N", 0.3333, 0.5, 0.1309], ["N", 0.5, 0.8333, 0.1309], ["N", 0.5, 0.3333, 0.1309], ["N", 0.6667, 0.6667, 0.1309], ["N", 0.8333, 1.0, 0.1309], ["N", 0.6667, 0.1667, 0.1309], ["N", 0.8333, 0.5, 0.1309], ["N", 0.0, 0.8333, 0.1309], ["N", 1.0, 0.3333, 0.1309], ["Ga", 0.1667, 0.6667, 0.1748], ["Ga", 0.3333, 1.0, 0.1748], ["Ga", 0.1667, 0.1667, 0.1748], ["Ga", 0.3333, 0.5, 0.1748], ["Ga", 0.5, 0.8333, 0.1748], ["Ga", 0.5, 0.3333, 0.1748], ["Ga", 0.6667, 0.6667, 0.1748], ["Ga", 0.8333, 1.0, 0.1748], ["Ga", 0.6667, 0.1667, 0.1748], ["Ga", 0.8333, 0.5, 0.1748], ["Ga", 0.0, 0.8333, 0.1748], ["Ga", 1.0, 0.3333, 0.1748], ["N", 0.0, 0.5, 0.1891], ["N", 0.1667, 0.8333, 0.1891], ["N", 0.0, 0.0, 0.1891], ["N", 0.1667, 0.3333, 0.1891], ["N", 0.3333, 0.6667, 0.1891], ["N", 0.3333, 0.1667, 0.1891], ["N", 0.5, 0.5, 0.1891], ["N", 0.6667, 0.8333, 0.1891], ["N", 0.5, 0.0, 0.1891], ["N", 0.6667, 0.3333, 0.1891], ["N", 0.8333, 0.6667, 0.1891], ["N", 0.8333, 0.1667, 0.1891], ["Ga", 0.0, 0.5, 0.233], ["Ga", 0.1667, 0.8333, 0.233], ["Ga", 0.0, 0.0, 0.233], ["Ga", 0.1667, 0.3333, 0.233], ["Ga", 0.3333, 0.6667, 0.233], ["Ga", 0.3333, 0.1667, 0.233], ["Ga", 0.5, 0.5, 0.233], ["Ga", 0.6667, 0.8333, 0.233], ["Ga", 0.5, 0.0, 0.233], ["Ga", 0.6667, 0.3333, 0.233], ["Ga", 0.8333, 0.6667, 0.233], ["Ga", 0.8333, 0.1667, 0.233], ["N", 0.1667, 0.6667, 0.2474], ["N", 0.3333, 1.0, 0.2474], ["N", 0.1667, 0.1667, 0.2474], ["N", 0.3333, 0.5, 0.2474], ["N", 0.5, 0.8333, 0.2474], ["N", 0.5, 0.3333, 0.2474], ["N", 0.6667, 0.6667, 0.2474], ["N", 0.8333, 1.0, 0.2474], ["N", 0.6667, 0.1667, 0.2474], ["N", 0.8333, 0.5, 0.2474], ["N", 0.0, 0.8333, 0.2474], ["N", 1.0, 0.3333, 0.2474], ["H", 0.3333, 1.0, 0.2703], ["H", 0.1667, 0.1667, 0.2703], ["H", 0.3333, 0.5, 0.2703], ["H", 0.5, 0.8333, 0.2703], ["H", 0.6667, 0.6667, 0.2703], ["H", 0.6667, 0.1667, 0.2703], ["H", 0.8333, 0.5, 0.2703], ["H", 0.0, 0.8333, 0.2703], ["H", 1.0, 0.3333, 0.2703], ["Ti", 0.4169, 0.4562, 0.8397], ["Be", 0.5195, 0.3516, 0.6817], ["O", 0.6258, 0.3387, 0.9566], ["O", 0.1199, 0.955, 0.8616], ["Be", 0.5941, 0.3748, 0.7803], ["Be", 0.4808, 0.0748, 0.8404], ["Be", 0.3082, 0.9585, 0.7863], ["O", 0.8822, 0.3769, 0.8077], ["O", 0.8895, 0.2595, 0.8619], ["Be", 0.9307, 0.2906, 0.8292], ["N", 0.3923, 0.5848, 0.8568], ["O", 0.3036, 0.971, 0.9103], ["O", 0.0113, 0.8396, 0.7136], ["Be", 0.3499, 0.9934, 0.9467], ["O", 0.353, 0.4959, 0.9145], ["O", 0.5977, 0.0961, 0.7193], ["Be", 0.9557, 0.3256, 0.7817], ["N", 0.2856, 0.2802, 0.8605], ["Be", 0.4081, 0.6219, 0.8914], ["O", 0.1666, 0.1218, 0.8064], ["Be", 0.4229, 0.7433, 0.7478], ["O", 0.0631, 0.4264, 0.7542], ["Ti", 0.832, 0.6912, 0.9135], ["Be", 0.3137, 0.4775, 0.9499], ["N", 0.1487, 0.1047, 0.9132], ["Be", 0.4475, 0.0312, 0.7325], ["O", 0.1216, 0.493, 0.8685], ["Be", 0.1753, 0.8096, 0.9235], ["Be", 0.802, 0.9824, 0.6747], ["Be", 0.1238, 0.6715, 0.8249], ["Be", 0.6115, 0.0596, 0.6865], ["O", 0.8348, 0.3337, 0.7135], ["Be", 0.7276, 0.3434, 0.8247], ["O", 0.3756, 0.2053, 0.6707], ["O", 0.4879, 0.3774, 0.7156], ["Be", 0.7033, 0.2449, 0.7319], ["Be", 0.5985, 0.5198, 0.7304], ["O", 0.4979, 0.9854, 0.8675], ["O", 0.7552, 0.3929, 0.8574], ["O", 0.7312, 0.485, 0.802], ["Ti", 0.2347, 0.288, 0.9], ["O", 0.8778, 0.6809, 0.9585], ["O", 0.8826, 0.7361, 0.765], ["O", 0.8288, 0.2053, 0.7598], ["O", 0.6158, 0.1776, 0.8189], ["Be", 0.7063, 0.6149, 0.6813], ["O", 0.0992, 0.705, 0.8571], ["O", 0.0186, 0.6557, 0.7997], ["O", 0.8434, 0.6715, 0.8712], ["Be", 0.349, 0.3645, 0.7263], ["O", 0.0204, 0.6204, 0.7246], ["Be", 0.024, 0.3468, 0.8802], ["O", 0.4696, 0.9708, 0.6694], ["Be", 0.1668, 0.9052, 0.733], ["O", 0.5056, 0.7481, 0.719], ["O", 0.1554, 0.1112, 0.7099], ["O", 0.6679, 0.3375, 0.6709], ["Be", 0.627, 0.7471, 0.7034], ["O", 0.4449, 0.0032, 0.7675], ["Be", 0.4138, 0.0349, 0.8858], ["Be", 0.0254, 0.2701, 0.9418], ["O", 0.2313, 0.6263, 0.8173], ["O", 0.6455, 0.8296, 0.962], ["Be", 0.7287, 0.5166, 0.862], ["Be", 0.0372, 0.1314, 0.795], ["Be", 0.4689, 0.3055, 0.9476], ["N", 0.9638, 0.0256, 0.6723], ["N", 0.9527, 0.0298, 0.7661], ["Be", 0.3512, 0.6427, 0.7077], ["O", 0.1678, 0.8867, 0.7676], ["Be", 0.4222, 0.4252, 0.7785], ["Be", 0.7187, 0.6279, 0.7833], ["O", 0.567, 0.4554, 0.8596], ["O", 0.3779, 0.5008, 0.8008], ["Be", 0.0294, 0.9717, 0.697], ["Be", 0.3525, 0.6272, 0.8], ["Be", 0.7196, 0.3623, 0.9284], ["O", 0.8287, 0.5142, 0.9187], ["Be", 0.0277, 0.7611, 0.7771], ["Ti", 0.6668, 0.8292, 0.924], ["O", 0.9975, 0.2409, 0.8054], ["O", 0.8694, 0.1912, 0.9539], ["Be", 0.1695, 0.6066, 0.9447], ["Be", 0.1606, 0.9756, 0.8981], ["Be", 0.296, 0.1167, 0.6993], ["Be", 0.2813, 0.2198, 0.7839], ["O", 0.7336, 0.2538, 0.9099], ["O", 0.4606, 0.7469, 0.7805], ["Be", 0.0881, 0.146, 0.7413], ["Be", 0.8627, 0.8665, 0.776], ["O", 0.4926, 0.0225, 0.9571], ["Be", 0.4977, 0.4956, 0.9239], ["Be", 0.2454, 0.562, 0.8469], ["Be", 0.8616, 0.742, 0.73], ["Be", 0.9956, 0.9922, 0.9289], ["O", 0.7187, 0.7694, 0.7919], ["Ti", 0.0132, 0.6743, 0.6879], ["O", 0.4362, 0.3002, 0.7947], ["O", 0.5644, 0.5041, 0.666], ["O", 0.031, 0.2359, 0.7205], ["Be", 0.1247, 0.6234, 0.8821], ["Be", 0.9336, 0.2974, 0.7313], ["Be", 0.7837, 0.2958, 0.8771], ["O", 0.7529, 0.0931, 0.6696], ["Be", 0.8849, 0.5173, 0.8013], ["O", 0.335, 0.1629, 0.9604], ["Be", 0.1662, 0.3703, 0.7402], ["O", 0.1792, 0.807, 0.6688], ["Be", 0.1871, 0.131, 0.9493], ["O", 0.3356, 0.0059, 0.8195], ["O", 0.2915, 0.6025, 0.961], ["Be", 0.561, 0.9262, 0.8891], ["O", 0.0448, 0.8121, 0.907], ["O", 0.4521, 0.3345, 0.9121], ["O", 0.3067, 0.6096, 0.672], ["O", 0.2738, 0.6776, 0.7344], ["O", 0.8548, 0.8784, 0.917], ["N", 0.7092, 0.665, 0.7149], ["O", 0.1589, 0.3166, 0.668], ["O", 0.2914, 0.4649, 0.7152], ["O", 0.8542, 0.664, 0.6675], ["Be", 0.1198, 0.5789, 0.7408], ["Be", 0.8304, 0.0687, 0.769], ["Be", 0.0179, 0.7751, 0.87], ["O", 0.5831, 0.5099, 0.7649], ["O", 0.0636, 0.2969, 0.908], ["O", 0.4306, 0.1589, 0.8648], ["O", 0.019, 0.5287, 0.9597], ["Be", 0.0711, 0.1848, 0.6892], ["N", 0.309, 0.99, 0.7141], ["Be", 0.6162, 0.8244, 0.7884], ["O", 0.4544, 0.456, 0.9597], ["O", 0.6862, 0.9862, 0.785], ["Be", 0.4641, 0.3102, 0.8769], ["Ti", 0.249, 0.0973, 0.8406], ["O", 0.2083, 0.855, 0.9582], ["Be", 0.2471, 0.4564, 0.6822], ["O", 0.6421, 0.6345, 0.9171], ["O", 0.5035, 0.7742, 0.9004], ["Be", 0.3253, 0.918, 0.6848], ["Ti", 0.6254, 0.1209, 0.7812], ["O", 0.6812, 0.8262, 0.6716], ["O", 0.6956, 0.004, 0.9095], ["Be", 0.9168, 0.5725, 0.9476], ["Be", 0.7544, 0.1423, 0.9268], ["O", 0.1709, 0.3227, 0.9589], ["O", 0.6412, 0.2791, 0.7608], ["O", 0.1745, 0.6716, 0.914], ["N", 0.2513, 0.2928, 0.7559], ["O", 0.0374, 0.0297, 0.9619], ["Be", 0.8166, 0.3839, 0.6838], ["O", 0.9631, 0.4985, 0.6689]]}, "structure_after_r2scan": {"lattice_angstrom": [[9.567, 5.524, 0.0], [-9.567, 5.524, 0.0], [0.0, 0.0, 44.582]], "sites_fractional": [["Ga", 0.9972, 0.5002, 0.6279], ["Ga", 0.1691, 0.8346, 0.6268], ["Ga", 0.9965, 0.0063, 0.6322], ["Ga", 0.1648, 0.3302, 0.6277], ["Ga", 0.3318, 0.6627, 0.6314], ["Ga", 0.3383, 0.1746, 0.6303], ["Ga", 0.5076, 0.5034, 0.6278], ["Ga", 0.6642, 0.8306, 0.6298], ["Ga", 0.4971, 0.9983, 0.6288], ["Ga", 0.6656, 0.3366, 0.6292], ["Ga", 0.8374, 0.6691, 0.6263], ["Ga", 0.822, 0.1614, 0.6298], ["N", 0.1675, 0.6648, 0.6149], ["N", 0.3332, 0.004, 0.6151], ["N", 0.1672, 0.1647, 0.6153], ["N", 0.3357, 0.4996, 0.6153], ["N", 0.4966, 0.8296, 0.616], ["N", 0.5014, 0.3349, 0.6137], ["N", 0.6712, 0.672, 0.6137], ["N", 0.8286, 0.9993, 0.6147], ["N", 0.6615, 0.1675, 0.6148], ["N", 0.8321, 0.5, 0.6134], ["N", 0.0037, 0.8408, 0.6154], ["N", 0.9937, 0.3297, 0.616], ["Ga", 0.1673, 0.6661, 0.571], ["Ga", 0.3339, 0.0017, 0.5711], ["Ga", 0.1667, 0.1654, 0.5716], ["Ga", 0.334, 0.5004, 0.5714], ["Ga", 0.4996, 0.8324, 0.5717], ["Ga", 0.5002, 0.3332, 0.5707], ["Ga", 0.6671, 0.6679, 0.5705], ["Ga", 0.8329, 0.9997, 0.5714], ["Ga", 0.6663, 0.1671, 0.5712], ["Ga", 0.8326, 0.4994, 0.5703], ["Ga", 0.0007, 0.8357, 0.5713], ["Ga", 0.9984, 0.3322, 0.5714], ["N", 0.0, 0.5, 0.5567], ["N", 0.1667, 0.8333, 0.5567], ["N", 0.0, 0.0, 0.5567], ["N", 0.1667, 0.3333, 0.5567], ["N", 0.3333, 0.6667, 0.5567], ["N", 0.3333, 0.1667, 0.5567], ["N", 0.5, 0.5, 0.5567], ["N", 0.6667, 0.8333, 0.5567], ["N", 0.5, 0.0, 0.5567], ["N", 0.6667, 0.3333, 0.5567], ["N", 0.8333, 0.6667, 0.5567], ["N", 0.8333, 0.1667, 0.5567], ["Ga", 0.0, 0.5, 0.5128], ["Ga", 0.1667, 0.8333, 0.5128], ["Ga", 0.0, 0.0, 0.5128], ["Ga", 0.1667, 0.3333, 0.5128], ["Ga", 0.3333, 0.6667, 0.5128], ["Ga", 0.3333, 0.1667, 0.5128], ["Ga", 0.5, 0.5, 0.5128], ["Ga", 0.6667, 0.8333, 0.5128], ["Ga", 0.5, 0.0, 0.5128], ["Ga", 0.6667, 0.3333, 0.5128], ["Ga", 0.8333, 0.6667, 0.5128], ["Ga", 0.8333, 0.1667, 0.5128], ["N", 0.1667, 0.6667, 0.4985], ["N", 0.3333, 1.0, 0.4985], ["N", 0.1667, 0.1667, 0.4985], ["N", 0.3333, 0.5, 0.4985], ["N", 0.5, 0.8333, 0.4985], ["N", 0.5, 0.3333, 0.4985], ["N", 0.6667, 0.6667, 0.4985], ["N", 0.8333, 1.0, 0.4985], ["N", 0.6667, 0.1667, 0.4985], ["N", 0.8333, 0.5, 0.4985], ["N", 0.0, 0.8333, 0.4985], ["N", 1.0, 0.3333, 0.4985], ["Ga", 0.1667, 0.6667, 0.4546], ["Ga", 0.3333, 1.0, 0.4546], ["Ga", 0.1667, 0.1667, 0.4546], ["Ga", 0.3333, 0.5, 0.4546], ["Ga", 0.5, 0.8333, 0.4546], ["Ga", 0.5, 0.3333, 0.4546], ["Ga", 0.6667, 0.6667, 0.4546], ["Ga", 0.8333, 1.0, 0.4546], ["Ga", 0.6667, 0.1667, 0.4546], ["Ga", 0.8333, 0.5, 0.4546], ["Ga", 0.0, 0.8333, 0.4546], ["Ga", 1.0, 0.3333, 0.4546], ["N", 0.0, 0.5, 0.4402], ["N", 0.1667, 0.8333, 0.4402], ["N", 0.0, 0.0, 0.4402], ["N", 0.1667, 0.3333, 0.4402], ["N", 0.3333, 0.6667, 0.4402], ["N", 0.3333, 0.1667, 0.4402], ["N", 0.5, 0.5, 0.4402], ["N", 0.6667, 0.8333, 0.4402], ["N", 0.5, 0.0, 0.4402], ["N", 0.6667, 0.3333, 0.4402], ["N", 0.8333, 0.6667, 0.4402], ["N", 0.8333, 0.1667, 0.4402], ["Ga", 0.0, 0.5, 0.3963], ["Ga", 0.1667, 0.8333, 0.3963], ["Ga", 0.0, 0.0, 0.3963], ["Ga", 0.1667, 0.3333, 0.3963], ["Ga", 0.3333, 0.6667, 0.3963], ["Ga", 0.3333, 0.1667, 0.3963], ["Ga", 0.5, 0.5, 0.3963], ["Ga", 0.6667, 0.8333, 0.3963], ["Ga", 0.5, 0.0, 0.3963], ["Ga", 0.6667, 0.3333, 0.3963], ["Ga", 0.8333, 0.6667, 0.3963], ["Ga", 0.8333, 0.1667, 0.3963], ["N", 0.1667, 0.6667, 0.382], ["N", 0.3333, 1.0, 0.382], ["N", 0.1667, 0.1667, 0.382], ["N", 0.3333, 0.5, 0.382], ["N", 0.5, 0.8333, 0.382], ["N", 0.5, 0.3333, 0.382], ["N", 0.6667, 0.6667, 0.382], ["N", 0.8333, 1.0, 0.382], ["N", 0.6667, 0.1667, 0.382], ["N", 0.8333, 0.5, 0.382], ["N", 0.0, 0.8333, 0.382], ["N", 1.0, 0.3333, 0.382], ["H", 0.3333, 1.0, 0.3591], ["H", 0.1667, 0.1667, 0.3591], ["H", 0.3333, 0.5, 0.3591], ["H", 0.5, 0.8333, 0.3591], ["H", 0.6667, 0.6667, 0.3591], ["H", 0.6667, 0.1667, 0.3591], ["H", 0.8333, 0.5, 0.3591], ["H", 0.0, 0.8333, 0.3591], ["H", 1.0, 0.3333, 0.3591], ["Ga", 0.0031, 0.5023, 0.0015], ["Ga", 0.1708, 0.8368, 0.9992], ["Ga", 0.0015, 0.9989, 0.002], ["Ga", 0.1696, 0.3311, 0.002], ["Ga", 0.3302, 0.6624, 0.0007], ["Ga", 0.3349, 0.1646, 0.0029], ["Ga", 0.5004, 0.4977, 0.0008], ["Ga", 0.6636, 0.8329, 0.0023], ["Ga", 0.5, 0.0011, 0.9973], ["Ga", 0.6626, 0.3313, 0.9981], ["Ga", 0.8383, 0.6701, 0.9995], ["Ga", 0.8376, 0.1685, 0.9969], ["N", 0.1677, 0.6695, 0.015], ["N", 0.3354, 0.9997, 0.0155], ["N", 0.1685, 0.1664, 0.0162], ["N", 0.3354, 0.4986, 0.0156], ["N", 0.4953, 0.8325, 0.0143], ["N", 0.5017, 0.333, 0.0153], ["N", 0.6687, 0.6657, 0.0137], ["N", 0.8337, 0.0018, 0.0138], ["N", 0.6716, 0.1684, 0.0123], ["N", 0.8314, 0.4978, 0.0134], ["N", 0.0032, 0.8334, 0.0149], ["N", 0.0021, 0.3333, 0.0137], ["Ga", 0.1672, 0.6679, 0.0583], ["Ga", 0.3337, 0.9993, 0.0583], ["Ga", 0.1673, 0.1668, 0.0591], ["Ga", 0.3337, 0.5001, 0.0587], ["Ga", 0.4983, 0.8338, 0.0579], ["Ga", 0.5007, 0.3334, 0.0585], ["Ga", 0.6672, 0.6661, 0.058], ["Ga", 0.8336, 0.0013, 0.0579], ["Ga", 0.6673, 0.1668, 0.0568], ["Ga", 0.8322, 0.4992, 0.0575], ["Ga", 0.0011, 0.8331, 0.0583], ["Ga", 0.9996, 0.3328, 0.0579], ["N", 0.0, 0.5, 0.0726], ["N", 0.1667, 0.8333, 0.0726], ["N", 0.0, 0.0, 0.0726], ["N", 0.1667, 0.3333, 0.0726], ["N", 0.3333, 0.6667, 0.0726], ["N", 0.3333, 0.1667, 0.0726], ["N", 0.5, 0.5, 0.0726], ["N", 0.6667, 0.8333, 0.0726], ["N", 0.5, 0.0, 0.0726], ["N", 0.6667, 0.3333, 0.0726], ["N", 0.8333, 0.6667, 0.0726], ["N", 0.8333, 0.1667, 0.0726], ["Ga", 0.0, 0.5, 0.1165], ["Ga", 0.1667, 0.8333, 0.1165], ["Ga", 0.0, 0.0, 0.1165], ["Ga", 0.1667, 0.3333, 0.1165], ["Ga", 0.3333, 0.6667, 0.1165], ["Ga", 0.3333, 0.1667, 0.1165], ["Ga", 0.5, 0.5, 0.1165], ["Ga", 0.6667, 0.8333, 0.1165], ["Ga", 0.5, 0.0, 0.1165], ["Ga", 0.6667, 0.3333, 0.1165], ["Ga", 0.8333, 0.6667, 0.1165], ["Ga", 0.8333, 0.1667, 0.1165], ["N", 0.1667, 0.6667, 0.1309], ["N", 0.3333, 1.0, 0.1309], ["N", 0.1667, 0.1667, 0.1309], ["N", 0.3333, 0.5, 0.1309], ["N", 0.5, 0.8333, 0.1309], ["N", 0.5, 0.3333, 0.1309], ["N", 0.6667, 0.6667, 0.1309], ["N", 0.8333, 1.0, 0.1309], ["N", 0.6667, 0.1667, 0.1309], ["N", 0.8333, 0.5, 0.1309], ["N", 0.0, 0.8333, 0.1309], ["N", 1.0, 0.3333, 0.1309], ["Ga", 0.1667, 0.6667, 0.1748], ["Ga", 0.3333, 1.0, 0.1748], ["Ga", 0.1667, 0.1667, 0.1748], ["Ga", 0.3333, 0.5, 0.1748], ["Ga", 0.5, 0.8333, 0.1748], ["Ga", 0.5, 0.3333, 0.1748], ["Ga", 0.6667, 0.6667, 0.1748], ["Ga", 0.8333, 1.0, 0.1748], ["Ga", 0.6667, 0.1667, 0.1748], ["Ga", 0.8333, 0.5, 0.1748], ["Ga", 0.0, 0.8333, 0.1748], ["Ga", 1.0, 0.3333, 0.1748], ["N", 0.0, 0.5, 0.1891], ["N", 0.1667, 0.8333, 0.1891], ["N", 0.0, 0.0, 0.1891], ["N", 0.1667, 0.3333, 0.1891], ["N", 0.3333, 0.6667, 0.1891], ["N", 0.3333, 0.1667, 0.1891], ["N", 0.5, 0.5, 0.1891], ["N", 0.6667, 0.8333, 0.1891], ["N", 0.5, 0.0, 0.1891], ["N", 0.6667, 0.3333, 0.1891], ["N", 0.8333, 0.6667, 0.1891], ["N", 0.8333, 0.1667, 0.1891], ["Ga", 0.0, 0.5, 0.233], ["Ga", 0.1667, 0.8333, 0.233], ["Ga", 0.0, 0.0, 0.233], ["Ga", 0.1667, 0.3333, 0.233], ["Ga", 0.3333, 0.6667, 0.233], ["Ga", 0.3333, 0.1667, 0.233], ["Ga", 0.5, 0.5, 0.233], ["Ga", 0.6667, 0.8333, 0.233], ["Ga", 0.5, 0.0, 0.233], ["Ga", 0.6667, 0.3333, 0.233], ["Ga", 0.8333, 0.6667, 0.233], ["Ga", 0.8333, 0.1667, 0.233], ["N", 0.1667, 0.6667, 0.2474], ["N", 0.3333, 1.0, 0.2474], ["N", 0.1667, 0.1667, 0.2474], ["N", 0.3333, 0.5, 0.2474], ["N", 0.5, 0.8333, 0.2474], ["N", 0.5, 0.3333, 0.2474], ["N", 0.6667, 0.6667, 0.2474], ["N", 0.8333, 1.0, 0.2474], ["N", 0.6667, 0.1667, 0.2474], ["N", 0.8333, 0.5, 0.2474], ["N", 0.0, 0.8333, 0.2474], ["N", 1.0, 0.3333, 0.2474], ["H", 0.3333, 1.0, 0.2703], ["H", 0.1667, 0.1667, 0.2703], ["H", 0.3333, 0.5, 0.2703], ["H", 0.5, 0.8333, 0.2703], ["H", 0.6667, 0.6667, 0.2703], ["H", 0.6667, 0.1667, 0.2703], ["H", 0.8333, 0.5, 0.2703], ["H", 0.0, 0.8333, 0.2703], ["H", 1.0, 0.3333, 0.2703], ["Ti", 0.4192, 0.4623, 0.8397], ["Be", 0.5232, 0.3627, 0.6821], ["O", 0.6259, 0.3417, 0.9571], ["O", 0.1218, 0.9637, 0.8622], ["Be", 0.6038, 0.3963, 0.7832], ["Be", 0.4854, 0.0834, 0.8407], ["Be", 0.314, 0.9703, 0.7863], ["O", 0.8964, 0.3957, 0.8101], ["O", 0.8895, 0.2618, 0.8629], ["Be", 0.9383, 0.3041, 0.8306], ["N", 0.382, 0.5785, 0.8585], ["O", 0.305, 0.9791, 0.9107], ["O", 0.0185, 0.8567, 0.7141], ["Be", 0.3498, 0.0029, 0.9474], ["O", 0.3539, 0.4989, 0.9157], ["O", 0.6035, 0.121, 0.7192], ["Be", 0.9695, 0.3484, 0.7836], ["N", 0.287, 0.2834, 0.8602], ["Be", 0.4062, 0.6229, 0.8926], ["O", 0.1738, 0.1337, 0.8063], ["Be", 0.4287, 0.7607, 0.748], ["O", 0.0761, 0.4496, 0.7554], ["Ti", 0.8307, 0.6948, 0.914], ["Be", 0.314, 0.4764, 0.9505], ["N", 0.1501, 0.1146, 0.9139], ["Be", 0.453, 0.0528, 0.7326], ["O", 0.1158, 0.4987, 0.8687], ["Be", 0.1753, 0.8169, 0.9243], ["Be", 0.8066, 0.9953, 0.6749], ["Be", 0.1272, 0.687, 0.8261], ["Be", 0.6188, 0.0812, 0.6866], ["O", 0.8426, 0.3559, 0.7147], ["Be", 0.7309, 0.3551, 0.8263], ["O", 0.3798, 0.2182, 0.6709], ["O", 0.4935, 0.3885, 0.7165], ["Be", 0.7048, 0.2714, 0.7313], ["Be", 0.6043, 0.5306, 0.7312], ["O", 0.5011, 0.9926, 0.8679], ["O", 0.7542, 0.3963, 0.8598], ["O", 0.7306, 0.4819, 0.8064], ["Ti", 0.2358, 0.2938, 0.8994], ["O", 0.8765, 0.683, 0.959], ["O", 0.8864, 0.7562, 0.7653], ["O", 0.8433, 0.2325, 0.7616], ["O", 0.6206, 0.1888, 0.8193], ["Be", 0.7118, 0.6261, 0.6817], ["O", 0.1026, 0.7171, 0.8586], ["O", 0.0184, 0.6723, 0.8015], ["O", 0.8451, 0.6784, 0.8719], ["Be", 0.3556, 0.3786, 0.7273], ["O", 0.0276, 0.6385, 0.7252], ["Be", 0.0225, 0.3526, 0.8812], ["O", 0.4764, 0.9872, 0.6699], ["Be", 0.172, 0.9186, 0.7336], ["O", 0.5155, 0.762, 0.7201], ["O", 0.162, 0.1306, 0.7105], ["O", 0.6748, 0.3462, 0.6711], ["Be", 0.6353, 0.7602, 0.704], ["O", 0.4511, 0.0271, 0.7673], ["Be", 0.4161, 0.0421, 0.8862], ["Be", 0.0252, 0.2677, 0.9419], ["O", 0.2356, 0.6417, 0.8186], ["O", 0.6364, 0.8262, 0.9622], ["Be", 0.7303, 0.5228, 0.8621], ["Be", 0.0483, 0.1513, 0.7955], ["Be", 0.469, 0.3077, 0.9479], ["N", 0.9693, 0.0403, 0.673], ["N", 0.962, 0.0535, 0.766], ["Be", 0.3615, 0.6585, 0.7079], ["O", 0.1723, 0.8972, 0.768], ["Be", 0.4259, 0.4433, 0.7792], ["Be", 0.7204, 0.6668, 0.7787], ["O", 0.568, 0.4639, 0.8604], ["O", 0.3873, 0.5233, 0.8015], ["Be", 0.0372, 0.9896, 0.6979], ["Be", 0.3584, 0.647, 0.8011], ["Be", 0.7188, 0.3654, 0.9288], ["O", 0.8266, 0.5175, 0.919], ["Be", 0.0305, 0.7764, 0.7783], ["Ti", 0.6646, 0.8317, 0.9243], ["O", 0.0116, 0.2609, 0.8069], ["O", 0.8706, 0.1904, 0.9545], ["Be", 0.1638, 0.6046, 0.945], ["Be", 0.1656, 0.9874, 0.8985], ["Be", 0.3003, 0.132, 0.6997], ["Be", 0.2902, 0.2366, 0.7848], ["O", 0.7354, 0.2564, 0.9112], ["O", 0.4625, 0.7692, 0.7811], ["Be", 0.0957, 0.1673, 0.742], ["Be", 0.8715, 0.893, 0.7755], ["O", 0.4921, 0.0277, 0.9578], ["Be", 0.4981, 0.498, 0.9244], ["Be", 0.2403, 0.5665, 0.8473], ["Be", 0.8706, 0.7581, 0.7299], ["Be", 0.9998, 0.9872, 0.9295], ["O", 0.7233, 0.7988, 0.7901], ["Ti", 0.0199, 0.6881, 0.6882], ["O", 0.4424, 0.3218, 0.7966], ["O", 0.5696, 0.514, 0.6665], ["O", 0.0392, 0.2579, 0.7212], ["Be", 0.1216, 0.6295, 0.8829], ["Be", 0.941, 0.3187, 0.7329], ["Be", 0.7834, 0.2975, 0.8782], ["O", 0.7591, 0.107, 0.6702], ["Be", 0.8873, 0.53, 0.8038], ["O", 0.3337, 0.1665, 0.9606], ["Be", 0.175, 0.3904, 0.7409], ["O", 0.1852, 0.8203, 0.6692], ["Be", 0.1856, 0.1502, 0.9506], ["O", 0.3407, 0.0134, 0.8197], ["O", 0.2822, 0.5945, 0.9617], ["Be", 0.5611, 0.9297, 0.8894], ["O", 0.0457, 0.8246, 0.9083], ["O", 0.4549, 0.3392, 0.9124], ["O", 0.3172, 0.6235, 0.6723], ["O", 0.2821, 0.6957, 0.7336], ["O", 0.8525, 0.8809, 0.9184], ["N", 0.7161, 0.6758, 0.7156], ["O", 0.1652, 0.3315, 0.6686], ["O", 0.3009, 0.4806, 0.7157], ["O", 0.8591, 0.6748, 0.6679], ["Be", 0.1294, 0.5988, 0.7413], ["Be", 0.8412, 0.0946, 0.7696], ["Be", 0.0199, 0.7863, 0.8711], ["O", 0.5922, 0.5294, 0.7659], ["O", 0.0663, 0.3071, 0.9089], ["O", 0.4335, 0.1659, 0.8651], ["O", 0.014, 0.5281, 0.9601], ["Be", 0.0768, 0.2022, 0.69], ["N", 0.3126, 0.0051, 0.7143], ["Be", 0.6192, 0.8509, 0.7874], ["O", 0.4543, 0.4578, 0.9603], ["O", 0.6925, 0.0099, 0.7835], ["Be", 0.4685, 0.3171, 0.8773], ["Ti", 0.2523, 0.104, 0.8407], ["O", 0.21, 0.8611, 0.9588], ["Be", 0.2565, 0.4708, 0.6827], ["O", 0.641, 0.6374, 0.9174], ["O", 0.5024, 0.7763, 0.9], ["Be", 0.3315, 0.9342, 0.6851], ["Ti", 0.6334, 0.1443, 0.7809], ["O", 0.6872, 0.8378, 0.672], ["O", 0.694, 0.0061, 0.9102], ["Be", 0.9147, 0.5747, 0.9477], ["Be", 0.7548, 0.1443, 0.9277], ["O", 0.1725, 0.3118, 0.9592], ["O", 0.6489, 0.3036, 0.7612], ["O", 0.1685, 0.6753, 0.9151], ["N", 0.26, 0.3127, 0.7573], ["O", 0.0398, 0.0278, 0.9623], ["Be", 0.825, 0.3975, 0.6839], ["O", 0.9715, 0.5123, 0.6692]]}, "definitions": "The barrier for holes is the channel's valence edge less the insulator's, and that for electrons is the insulator's conduction edge less the channel's. By our own rule, the glass's valence edge passes over one filled level for every 20 anions, which in oxides usually puts it 0.2 to 0.7 eV under the highest, and with nitrogen can put it further. Its conduction edge passes over up to as many empty levels that are spread over fewer than ten atoms.", "run_times": ["r²SCAN and HSE06 on the channel's crystal (4 atoms): 11 s on 16 vCPUs (Intel Xeon).", "melt, quench and vibrations of the glass with PET-MAD, 6 runs (145 atoms): 2,854 to 3,184 s each on 4 vCPUs (AMD EPYC).", "r²SCAN relaxation of the glass in the DFT code, 6 runs (145 atoms): 162 to 1,066 s each on 16 vCPUs (Intel Xeon).", "levels of the glass in the DFT code, once with HSE06 and twice with dielectric-dependent PBE0, 6 runs (145 atoms): 240 to 420 s each on 16 vCPUs (Intel Xeon).", "melt and quench of the insulator on the channel with PET-MAD, 10 runs (320 atoms): 1,504 to 1,924 s each on 16 vCPUs (AMD EPYC).", "r²SCAN relaxation of the stack in the DFT code, 10 runs (410 atoms): 298 to 1,055 s each on 16 vCPUs (Intel Xeon)."]}